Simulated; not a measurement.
{"formula": "HfTiIrPd", "space_group": "F-43m", "property": "plasma frequency and Fermi velocity", "method": {"name": "r²SCAN", "program": "The DFT code and BoltzTraP2 26.3.1", "known_error": "In our tests on 28 metals, its plasma frequencies missed the measured ones by 13% in the median and were mostly too high, most of all in the magnets Fe and FeSn, at 1.7 and 2.6 times the measured."}, "notes": ["BoltzTraP2 interpolated the bands from 256 irreducible k-points. The sums over the Fermi surface are at 300 K, without spin–orbit coupling. The plasma frequency is Drude's, unscreened. All electrons are taken to have one mean free path λ, which isn't calculated. Correlations that make electrons heavier are left out."], "values": {"plasma_frequency_eV": 4.6, "rms_fermi_velocity_1e5_m_per_s": 3.86, "resistivity_times_mean_free_path_1e-16_ohm_m2": 9.3}, "structure": {"cell": {"a": 6.419}, "sites": [["Hf", "4a", 0, 0, 0], ["Ti", "4b", 0.5, 0.5, 0.5], ["Ir", "4c", 0.25, 0.25, 0.25], ["Pd", "4d", 0.75, 0.75, 0.75]], "relaxed_in": "r²SCAN", "starting_structure": "a calculated one from the Alexandria database"}, "ground_state": {"method": "r²SCAN", "program": "dft", "energy_above_hull_meV_per_atom": 120, "magnetic_order": "none"}, "notes_on_the_results": {"notes": ["On their own k-mesh, these sums have 0.90 states per eV and atom at the Fermi level."]}, "run_times": {"this_property": ["r²SCAN single point with band energies, 5 runs (4 atoms, 9×9×9 k-mesh): from 6 s (bands at 47 k-points) to 22 s (bands at 320 k-points) on 4 vCPUs, summing to 64 s.", "BoltzTraP2, band interpolation and Boltzmann transport, 3 runs (4 atoms, 4 bands): from 7 s (256 irreducible k-points) to 8 s (120 irreducible k-points) on 4 vCPUs (Intel Xeon), summing to 23 s.", "Together these used 5.8 vCPU-minutes."]}}